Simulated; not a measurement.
{"formula": "La4Sb3", "space_group": "I-43d", "property": "phonon-limited electrical resistivity", "method": {"name": "Harmonic phonons and their coupling to the electrons by linear response in PBEsol, with spin–orbit coupling, and then the Boltzmann equation, whose result our own script scales to the converged plasma energy", "program": "dft", "known_error": "In our tests on 16 heavy metals it gave 0.6 to 1.3 times the measured resistivities, and typically 0.85 times."}, "notes": ["The mesh of phonons stands for a supercell 17 Å wide. The electrons' smearing of 0.4 eV, with which the phonons were calculated, can hide a weak charge-density wave. For the sums over the Fermi surface, the phonons and their coupling were interpolated onto a much denser mesh.", "Spin fluctuations are left out, and if they are strong here they would add to the resistivity.", "In our tests on 19 superconductors, which were without spin–orbit coupling, λ in PBEsol missed the value inferred from experiment by a factor of 1.4 on average.", "It's in PBEsol since we don't run r²SCAN's linear response with spin–orbit coupling."], "caution": "Some of these results are doubtful; see the notes after them.", "values": {"resistivity_300K_microohm_cm": 160, "resistivity_rise_300K_percent_per_K": 0.34, "resistivity_77K_microohm_cm": 34, "resistivity_of_8nm_wire_along_best_of_three_axes_300K_microohm_cm": 190, "current_weighted_mean_free_path_300K_nm": 1.7, "drude_lifetime_300K_fs": 7.5, "electronic_thermal_conductivity_by_wiedemann_franz_300K_W_per_m_K": 4.5, "plasma_energy_eV": 2.0, "root_mean_square_fermi_speed_1e6_m_per_s": 0.2, "states_of_both_spins_at_fermi_level_per_eV_per_atom": 1.17, "electron_phonon_coupling_lambda": 0.55, "transport_electron_phonon_coupling": 0.57, "phonon_energy_below_which_half_of_the_transport_coupling_lies_meV": 9.9, "phonon_energy_below_which_half_of_the_resistivity_at_77K_lies_meV": 9.2}, "structure": {"cell": {"a": 9.675}, "sites": [["La", "16c", 0.0708, 0.0708, 0.0708], ["Sb", "12a", 0.375, 0, 0.25]], "relaxed_in": "r²SCAN+rVV10", "starting_structure": "a measured one from the Crystallography Open Database"}, "ground_state": {"method": "r²SCAN+rVV10", "program": "dft", "energy_above_hull_meV_per_atom": 0, "magnetic_order": "none"}, "notes_on_the_results": {"notes": ["The values aren't for the structure given, but for the one to which it relaxes again in PBEsol without dispersion forces or spin–orbit coupling, where its volume is 3.3% smaller.", "In μΩ cm, the resistivity is 1207 times the transport coupling, λ_tr, over the square of the plasma energy in eV, times 0.98 for how fully 300 K excites the phonons, and times 0.96 for the rest: the current favours the states that scatter least, and the bands change within kT of the Fermi level. The rise with temperature and the value at 77 K are by Ziman's formula, which at 77 K lay 10 to 80% above the full Boltzmann equation in our tests.", "The mean free path is so short that a real crystal's resistivity would begin to saturate, below the value given. The wire is a square one along an edge of the cubic cell, whose walls scatter every electron diffusely. Wires in other directions may differ: in our two tests on cubic metals, they gave up to 7% more in NiAl, and about twice as much in ReO₃.", "The mean free path isn't scaled to the converged plasma energy, and its convergence with the mesh for the Fermi surface wasn't checked. With an eighth of the points on the mesh for the Fermi surface, the resistivity comes out 5% lower, and the wire's differs by 4%. The full mesh's density of states is within 3% of the converged one. The phonons' own mesh wasn't refined."]}, "run_times": {"this_property": ["PBEsol single point, 2 runs (14 atoms): 13 s (3×3×3 k-mesh) and 31 s (6×6×6 k-mesh) on 4 vCPUs (AMD EPYC).", "PBEsol relaxation (14 atoms, 5×5×5 k-mesh, 5 steps): 41 s on 4 vCPUs (AMD EPYC).", "PBEsol+SOC DFPT electron–phonon coupling with its ground state, Boltzmann resistivity and Eliashberg equations (14 atoms, 4×4×4 k-mesh, 2×2×2 q-mesh, 10×10×10 fine k- and q-mesh): 42 min on 60 vCPUs (Intel Xeon).", "Together these used 42 vCPU-hours."]}}